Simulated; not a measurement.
{"formula": "La2EuS4", "space_group": "I-42d", "property": "band gap", "method": {"name": "HSE06, without phonons or spin–orbit coupling", "program": "our DFT code", "known_error": "In our tests on three rock-salt chalcogenides of divalent europium, HSE06's gap was 1 to 1.5 eV narrower than the measured one, and we have no test on its other compounds."}, "notes": ["With divalent europium this gap depends on the code: VASP's is usually about 0.3 eV narrower than our DFT code's.", "HSE06 with spin–orbit coupling isn't set up here for magnets.", "Coordinates of k are in the reciprocal axes of the conventional cell.", "The remaining notes are on the crystal's structure and ground state.", "r²SCAN can make the volume of a compound of divalent Eu 5% too small.", "r²SCAN puts europium's filled 4f states too high, so the real gap may be much wider than r²SCAN's.", "r²SCAN can choose the wrong magnetic order, or give one to a crystal that really has none."], "caution": "The crystal's structure or ground state is in some doubt; see the notes after the results.", "structure": {"cell": {"a": 8.772, "c": 8.726}, "sites": [["La", "8d", 0.3705, 0.25, 0.125], ["Eu", "4a", 0, 0, 0], ["S", "16e", 0.0737, 0.1763, 0.304]], "relaxed_in": "r²SCAN", "starting_structure": "a calculated one from the Alexandria database"}, "values": {"band_gap_eV": 1.78, "gap_type": "direct", "valence_top_at": "Γ", "conduction_bottom_at": "Γ", "least_direct_gap_eV": 1.78, "band_gap_with_spin_orbit_eV": null}, "ground_state": {"method": "r²SCAN", "program": "our DFT code", "energy_above_hull_meV_per_atom": 0, "band_gap_eV": 0.38, "magnetic_order": "ferromagnetic", "kind_of_order_is_decided_in_this_method": false}, "notes_on_the_results": {"notes": ["Both edges belong to the majority spin.", "The valence bands are as high at the zone-boundary point k = (1, 0, 0), to within 0.01 eV.", "The remaining notes are on the crystal's structure and ground state.", "Learned potentials relaxed some other structures of this formula and put them higher, and DFT didn't calculate them, so one may still be lower.", "The magnetic order is undecided, since the lowest states are too close to rank with confidence.", "The gap depends on the order: in r²SCAN and on the same k-points, another state, with opposed spins and no net moment, has a gap that is 0.10 eV wider."]}, "run_times": {"this_property": ["Our DFT code, HSE06 single point with band energies (14 atoms, 3×3×3 k-mesh, bands at 4 k-points, spin-polarised): 86 s on 16 vCPUs (Intel Xeon)."]}}